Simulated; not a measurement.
{"formula": "GaAlP2", "space_group": "I-42d", "property": "point defect", "of": {"defect": "interstitial H"}, "method": {"name": "HSE06 supercell at one k-point, with the atoms held where r²SCAN left them after a search in PBEsol, and corrected for its size", "program": "VASP 6.6.1, with our DFT code for the band gap and the permittivities, and pydefect 0.10.1 for the correction", "known_error": "Hydrogen's levels were 0.09 eV from measured ones on average in eight semiconductors."}, "notes": ["Charges from +1 to −1 were calculated, in a supercell of 48 atoms whose images lie 10.2 Å apart. There, at one mean-value k-point, away from Γ, VASP relaxed ten defect structures with PBEsol, and then, with r²SCAN, the best at each charge that the defect held. A relaxation stops, often at its first step in the second functional, once it is predicted to gain under 4 meV more in the first or 8 meV in the second, and that gain is counted. One that runs out of steps may have up to 50 meV left. The size correction (after Kumagai and Oba) uses a static permittivity of 10.4.", "Only its likeliest places were calculated, so a lower one may have been missed. Only the nearest neighbours are listed, so longer bonds may be left out.", "The remaining notes are on the crystal's structure and ground state.", "The gap in r²SCAN is typically 20 to 30% too narrow, by our tests."], "caution": "Some of these results are doubtful; see the notes after them.", "values": {"host_band_gap_eV": 2.28, "stable_charges": [1, -1], "transition_levels": [{"charges": "+1/-1", "above_valence_band_eV": 1.24, "below_conduction_band_eV": 1.04}]}, "structure": {"cell": {"a": 5.465, "c": 10.935}, "sites": [["Ga", "4a", 0, 0, 0], ["Al", "4b", 0, 0, 0.5], ["P", "8d", 0.2496, 0.25, 0.125]], "relaxed_in": "r²SCAN", "starting_structure": "a calculated one from the Alexandria database"}, "ground_state": {"method": "r²SCAN", "program": "our DFT code", "energy_above_hull_meV_per_atom": 4, "magnetic_order": "none"}, "notes_on_the_results": {"notes": ["VASP then ran HSE06 on four of the defect's structures and on the perfect cell, with the atoms held. Those are the states that were stable in r²SCAN or might become so, and the hybrid hasn't tested any other charge. The valence-band top is the perfect cell's highest level, moved by r²SCAN's step from its k-point to the true top, and the gap of 2.3 eV is HSE06's by our DFT code.", "As the Fermi level rises through the gap, the defect's charge goes from +1 to −1. (+1/−1) lies 1.24 eV above the valence-band top and 1.04 eV below the conduction-band bottom. It takes more than one electron at once (negative U), and there the charge 0 lies 0.53 eV higher.", "Counting from the valence-band top, the study from r²SCAN's energies, in the same gap, has (+1/−1) at 1.20 eV.", "At a charge of +1, it has 1 P at 1.42 Å. At a charge of −1, it has 2 Al at 1.84 Å.", "Another form of this crystal is 1 meV per atom lower, so this one may be unstable to a distortion that this supercell can't hold."]}, "run_times": {"this_property": ["Our DFT code, r²SCAN single point (8 atoms, 75 k-points): 6 s on 4 vCPUs (AMD EPYC).", "Our DFT code, HSE06 single point with band energies (8 atoms, 75 k-points, bands at 3 k-points): 28 s on 16 vCPUs (AMD EPYC).", "Our DFT code, r²SCAN single point with band energies (8 atoms, 147 k-points, bands at 4 k-points): 9 s on 4 vCPUs (AMD EPYC).", "Our DFT code, r²SCAN DFPT Γ-point phonons, permittivity and Born charges with their ground state (8 atoms, 5×5×5 k-mesh, further k-points of its own for the field's response): 27 s on 16 vCPUs (AMD EPYC).", "pydefect, finite-size charge corrections, 15 runs: 2 to 3 s each on 4 vCPUs (AMD EPYC), summing to 34 s.", "Its runs, timed or not, include those on the perfect crystal, and the semilocal search for the defect's structures."]}}